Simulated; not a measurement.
{"material": "amorphous SiO₂/largely crystalline HfO₂ with an oxide layer of 75% In and 25% Ge", "family": "dipole layers between amorphous silica and largely crystalline hafnia", "design": {"dopant": "Ge", "codopant": "In", "share": 75}, "added_cations_1e14_per_cm2": {"Ge": 1.81, "In": 5.44}, "method": "Learned potentials made this structure. NEP89 quenched the two films, and PET-MAD relaxed them, and then, with every mass set to 25 u, melted the middle of the stack at 5000 K, held it at 3200 K for 4.5 ps, cooled it to 1400 K in 9 ps and then to 100 K, and relaxed it. r²SCAN at 500 eV (PAW, Γ point, dipole correction) then relaxed it for up to 12 steps, towards 0.12 eV/Å. Atoms tagged 0 stayed where the potentials put them, and those tagged 2 moved as one body. The undoped stacks' and crystalline oxides' values were calculated beforehand in the DFT code, with the same PAW files. A threshold shift is the vacuum step of a blank, which is the same stack with a layer of HfO₂, less this stack's.", "check_against_measurements": "This method missed its check: for six elements, differences between mean shifts were 0.32 V off, where 0.25 was allowed and predicting no change gives 0.44. That supports a large change's direction, and not its size. The other quantities are unchecked. No measured shift was compared for Ge. No measured shift was compared for In.", "limits": "There is no silicon channel, gate metal or fixed charge, and the layer was put at the interface by hand. The potentials have no explicit long-range electrostatics. PET-MAD's energies favour large dipoles more than r²SCAN's do, so it probably exaggerates differences between layers. The slab's free faces can set its gap. The melt's height is fixed by an assumed volume for each oxide, which the added thickness mostly repeats.", "note": "This is one small glass. Its step scatters from glass to glass by 0.6 to 1.2 V, depending on the layer, so only the mean of many is a prediction. A state's shares are as the DFT code divides it among the atoms, and another division would give other shares.", "zero_of_the_shifts": "The blank only adds HfO₂ to HfO₂, which should shift nothing, yet its vacuum step lies 0.26 ± 0.05 V from that of the stack with no layer, for an unknown cause. So the zero of these shifts is unsure by about that much, and those from the blank were mostly more negative than the measured ones. This layer's mean shift is negative from the blank and positive from the stack with no layer, so the calculation doesn't show which way it moves a threshold.", "threshold_shift_of_all_cells_V": {"mean": -0.143, "standard_error": 0.076, "cells": 127, "mean_from_the_stack_with_no_layer": 0.118}, "r2SCAN": {"vacuum_step_hafnia_less_silica_eV": -0.159, "slab_gap_eV": 3.258, "highest_filled_state_shares": {"O": 0.93, "Si": 0.0, "Hf": 0.02, "Ge": 0.0, "In": 0.05}, "lowest_empty_state_shares": {"O": 0.56, "Si": 0.04, "Hf": 0.06, "Ge": 0.03, "In": 0.31}, "threshold_shift_V": -1.429, "largest_force_left_eV_per_angstrom": 0.067, "dopants": {"Ge": {"effective_coordination_number": 3.98, "oxygen_bond_angstrom": 1.762, "share_of_its_oxygens_on_Si": 0.0, "share_of_its_oxygens_on_Hf": 0.88}, "In": {"effective_coordination_number": 4.66, "oxygen_bond_angstrom": 2.127, "share_of_its_oxygens_on_Si": 0.25, "share_of_its_oxygens_on_Hf": 0.71}}, "Si_O_Si_bridges": 44, "oxygens_on_one_Si": 7, "O_O_bonds": 0}, "structure_from_the_learned_potentials": {"cell_angstrom": [10.5, 10.5, 29.0], "elements": "O Si O O Si O O O O O O O Si Si O O Si Si O O Si O O O O O O Si Si O Si Si O Si Si Si O Si O O O Si Si O O O O O Si Si O O Si Si O O O O O O Si O O O O Si O O O O Si O O O O Hf O O Hf O O O O O O O Hf O O O O O O Hf O O O O Hf O O O Hf Hf O O Hf Hf O O O O O O O O Hf O Hf O Hf Hf O Hf O Hf O Hf O Hf Hf O Hf O O Hf O Hf Hf O O Hf O Hf O Ge O In In O O O O O Ge O In O In In O O O In O", "tags": "111010100010011100000100100111111011000101011111000100100001010010110010122222112211112221212122112212111122211111121222122221212111212122211211111111111111111111111", "positions_angstrom": [[3.916, 4.667, 10.431], [2.962, 9.621, 11.922], [0.198, 2.056, 11.246], [10.174, 3.996, 5.204], [4.396, 1.681, 11.441], [6.128, 1.006, 5.682], [4.716, 2.209, 9.802], [4.032, 7.667, 8.306], [0.287, 7.834, 7.52], [8.171, 8.088, 7.87], [3.878, 7.87, 16.237], [9.475, 1.37, 5.596], [5.433, 10.312, 6.577], [3.579, 3.518, 9.346], [9.922, 8.609, 9.868], [7.502, 1.077, 10.112], [9.619, 8.668, 8.27], [2.504, 10.096, 6.838], [2.319, 4.42, 5.583], [2.261, 8.677, 6.036], [0.765, 8.012, 5.976], [7.082, 7.034, 9.957], [1.303, 0.606, 6.465], [10.314, 9.224, 5.365], [8.348, 0.559, 12.622], [5.412, 8.695, 6.259], [7.575, 3.194, 5.506], [9.595, 6.239, 12.623], [5.49, 5.757, 13.259], [5.765, 1.022, 11.96], [7.092, 7.622, 11.465], [7.182, 0.288, 11.616], [10.365, 4.181, 9.75], [4.936, 7.294, 7.002], [3.318, 4.392, 11.946], [0.916, 3.328, 10.654], [6.409, 2.52, 7.809], [6.594, 1.3, 8.87], [6.242, 6.45, 7.449], [2.153, 2.84, 9.649], [8.523, 5.543, 8.428], [0.688, 8.054, 10.767], [10.264, 0.127, 6.249], [9.037, 4.766, 12.328], [1.706, 4.242, 11.792], [3.498, 9.3, 13.374], [3.978, 2.947, 12.333], [5.859, 6.831, 12.114], [9.132, 2.937, 5.913], [0.816, 5.0, 5.837], [6.099, 10.469, 8.06], [1.822, 7.564, 9.712], [6.217, 2.586, 6.183], [9.75, 4.507, 8.302], [9.376, 2.707, 17.807], [9.269, 3.171, 7.517], [0.504, 5.069, 7.435], [4.152, 6.164, 6.125], [0.719, 6.55, 5.272], [6.879, 9.232, 11.329], [3.755, 4.588, 6.356], [6.24, 4.323, 13.342], [2.544, 9.824, 8.43], [3.454, 4.271, 7.919], [3.783, 8.908, 10.669], [7.463, 6.754, 8.441], [3.145, 0.695, 11.521], [9.406, 7.828, 16.193], [3.888, 0.28, 6.436], [4.923, 3.544, 5.857], [3.065, 8.499, 9.279], [9.679, 10.195, 7.712], [1.386, 7.522, 19.456], [2.574, 2.52, 21.776], [10.348, 2.512, 21.97], [3.978, 7.761, 22.266], [2.606, 0.763, 23.727], [7.858, 0.764, 23.727], [4.946, 6.209, 16.372], [1.565, 6.296, 17.015], [10.342, 6.008, 21.975], [7.852, 4.262, 23.741], [1.389, 2.023, 17.985], [4.33, 0.811, 20.107], [4.063, 4.343, 16.116], [6.865, 9.122, 17.725], [9.225, 4.259, 22.266], [2.602, 4.26, 23.736], [0.168, 0.757, 23.785], [6.99, 2.552, 16.387], [2.566, 6.006, 21.778], [9.65, 9.278, 18.324], [7.816, 6.006, 21.78], [2.39, 4.503, 17.46], [7.825, 2.522, 21.78], [10.349, 9.506, 21.967], [10.071, 0.793, 20.158], [4.139, 7.866, 19.964], [1.316, 2.511, 23.358], [7.855, 7.759, 23.731], [5.796, 6.492, 14.659], [5.414, 7.766, 23.796], [5.694, 9.534, 19.423], [0.257, 2.041, 15.987], [9.462, 0.29, 16.207], [1.407, 4.35, 19.227], [3.978, 4.263, 22.265], [6.567, 2.514, 23.363], [5.095, 9.511, 21.974], [5.701, 0.472, 15.478], [10.104, 6.173, 14.174], [9.498, 7.683, 20.24], [4.684, 4.325, 20.226], [6.317, 6.259, 17.786], [9.513, 6.0, 18.149], [0.164, 7.76, 23.79], [0.156, 5.946, 19.775], [5.418, 0.763, 23.788], [9.23, 7.757, 22.263], [5.411, 4.262, 23.794], [0.317, 9.342, 19.91], [3.984, 0.764, 22.262], [2.603, 7.759, 23.733], [6.562, 6.012, 23.366], [5.099, 2.515, 21.973], [0.048, 2.63, 19.49], [5.092, 6.014, 21.979], [2.756, 8.069, 18.058], [2.573, 9.51, 21.777], [5.289, 6.195, 19.615], [10.237, 5.938, 16.125], [1.498, 9.093, 16.61], [1.315, 9.507, 23.358], [6.627, 7.749, 19.891], [7.825, 9.51, 21.778], [3.122, 0.885, 18.287], [0.161, 4.258, 23.792], [9.235, 0.759, 22.26], [6.565, 9.511, 23.36], [3.735, 6.052, 18.197], [1.957, 9.939, 19.037], [1.311, 6.006, 23.362], [6.972, 3.834, 18.851], [5.62, 2.541, 19.715], [9.397, 2.609, 14.601], [7.926, 3.666, 17.414], [8.412, 7.358, 12.358], [7.345, 0.424, 16.847], [8.119, 4.074, 14.038], [9.554, 4.219, 20.212], [8.411, 4.808, 16.12], [0.884, 4.02, 16.169], [4.29, 2.617, 18.177], [4.233, 9.656, 18.01], [10.273, 9.264, 16.669], [0.286, 6.792, 11.662], [3.952, 9.77, 15.304], [3.22, 1.044, 16.246], [4.885, 2.373, 16.029], [10.185, 1.342, 13.026], [3.877, 5.465, 12.996], [1.361, 9.246, 11.675], [1.059, 1.095, 14.504], [8.115, 7.584, 18.344], [6.62, 0.892, 18.946]]}, "structure_after_r2SCAN": {"cell_angstrom": [10.5, 10.5, 29.0], "elements": "O Si O O Si O O O O O O O Si Si O O Si Si O O Si O O O O O O Si Si O Si Si O Si Si Si O Si O O O Si Si O O O O O Si Si O O Si Si O O O O O O Si O O O O Si O O O O Si O O O O Hf O O Hf O O O O O O O Hf O O O O O O Hf O O O O Hf O O O Hf Hf O O Hf Hf O O O O O O O O Hf O Hf O Hf Hf O Hf O Hf O Hf O Hf Hf O Hf O O Hf O Hf Hf O O Hf O Hf O Ge O In In O O O O O Ge O In O In In O O O In O", "tags": "111010100010011100000100100111111011000101011111000100100001010010110010122222112211112221212122112212111122211111121222122221212111212122211211111111111111111111111", "positions_angstrom": [[3.688, 4.754, 10.433], [2.824, 9.743, 11.892], [0.039, 2.039, 11.222], [10.174, 3.996, 5.204], [4.233, 1.786, 11.424], [6.128, 1.006, 5.682], [4.555, 2.325, 9.819], [4.032, 7.667, 8.306], [0.287, 7.834, 7.52], [8.171, 8.088, 7.87], [3.348, 8.307, 16.188], [9.475, 1.37, 5.596], [5.433, 10.312, 6.577], [3.443, 3.569, 9.362], [9.885, 8.606, 9.855], [7.414, 1.148, 10.168], [9.619, 8.668, 8.27], [2.504, 10.096, 6.838], [2.319, 4.42, 5.583], [2.261, 8.677, 6.036], [0.765, 8.012, 5.976], [6.97, 7.044, 9.919], [1.303, 0.606, 6.465], [10.314, 9.224, 5.365], [8.106, 0.548, 12.686], [5.412, 8.695, 6.259], [7.575, 3.194, 5.506], [9.324, 6.321, 12.477], [5.151, 6.03, 13.252], [5.58, 1.088, 11.938], [6.886, 7.716, 11.384], [6.98, 0.333, 11.627], [10.274, 4.21, 9.771], [4.936, 7.294, 7.002], [3.117, 4.469, 11.947], [0.786, 3.307, 10.657], [6.409, 2.52, 7.809], [6.594, 1.3, 8.87], [6.242, 6.45, 7.449], [2.008, 2.888, 9.618], [8.523, 5.543, 8.428], [0.634, 8.059, 10.768], [10.264, 0.127, 6.249], [8.669, 4.909, 12.095], [1.519, 4.214, 11.826], [3.288, 9.549, 13.388], [3.838, 3.049, 12.347], [5.625, 6.978, 12.036], [9.132, 2.937, 5.913], [0.816, 5.0, 5.837], [6.099, 10.469, 8.06], [1.796, 7.562, 9.734], [6.217, 2.586, 6.183], [9.75, 4.507, 8.302], [8.791, 3.171, 17.72], [9.269, 3.171, 7.517], [0.504, 5.069, 7.435], [4.152, 6.164, 6.125], [0.719, 6.55, 5.272], [6.669, 9.318, 11.198], [3.755, 4.588, 6.356], [5.913, 4.628, 13.465], [2.544, 9.824, 8.43], [3.454, 4.271, 7.919], [3.699, 8.982, 10.694], [7.463, 6.754, 8.441], [2.976, 0.804, 11.429], [9.225, 8.274, 15.718], [3.888, 0.28, 6.436], [4.923, 3.544, 5.857], [3.046, 8.497, 9.294], [9.679, 10.195, 7.712], [0.764, 8.004, 19.382], [1.809, 3.035, 21.631], [9.583, 3.026, 21.825], [3.213, 8.276, 22.121], [1.841, 1.278, 23.582], [7.092, 1.278, 23.582], [4.436, 6.688, 16.285], [1.065, 6.752, 16.981], [9.577, 6.523, 21.83], [7.087, 4.777, 23.596], [0.742, 2.413, 17.989], [3.672, 1.327, 19.984], [3.556, 4.841, 16.011], [6.347, 9.662, 17.681], [8.46, 4.773, 22.121], [1.837, 4.775, 23.591], [-0.598, 1.272, 23.64], [6.452, 3.008, 16.26], [1.8, 6.521, 21.634], [9.181, 9.58, 18.077], [7.05, 6.521, 21.635], [1.931, 4.929, 17.45], [7.059, 3.037, 21.635], [9.583, 10.021, 21.822], [9.362, 1.26, 20.013], [3.482, 8.361, 19.842], [0.55, 3.026, 23.213], [7.089, 8.274, 23.586], [5.33, 6.906, 14.584], [4.648, 8.281, 23.651], [5.078, 10.08, 19.318], [-0.117, 2.42, 15.942], [8.973, 0.752, 16.124], [0.778, 4.82, 19.142], [3.213, 4.777, 22.12], [5.801, 3.029, 23.218], [4.329, 10.026, 21.829], [5.078, 0.933, 15.444], [9.614, 6.157, 14.074], [8.827, 8.187, 20.108], [4.047, 4.848, 20.122], [5.786, 6.794, 17.73], [8.974, 6.576, 18.001], [-0.602, 8.274, 23.646], [-0.44, 6.428, 19.675], [4.653, 1.277, 23.643], [8.465, 8.272, 22.118], [4.646, 4.777, 23.649], [-0.319, 9.844, 19.77], [3.218, 1.279, 22.117], [1.837, 8.274, 23.588], [5.797, 6.526, 23.221], [4.334, 3.03, 21.828], [-0.605, 3.122, 19.419], [4.326, 6.529, 21.834], [2.182, 8.51, 18.001], [1.807, 10.024, 21.632], [4.701, 6.714, 19.547], [9.783, 6.365, 16.068], [1.092, 9.663, 16.487], [0.549, 10.022, 23.213], [5.973, 8.307, 19.831], [7.059, 10.024, 21.633], [2.498, 1.36, 18.202], [-0.605, 4.773, 23.647], [8.47, 1.273, 22.115], [5.799, 10.026, 23.215], [3.216, 6.502, 18.12], [1.353, 10.393, 18.946], [0.545, 6.521, 23.217], [6.309, 4.314, 18.689], [4.952, 3.077, 19.605], [9.056, 2.957, 14.503], [7.353, 4.123, 17.309], [8.226, 7.524, 12.251], [6.797, 0.92, 16.723], [7.852, 4.48, 13.992], [8.872, 4.74, 20.069], [7.922, 5.249, 16.058], [0.46, 4.421, 16.147], [3.562, 3.198, 18.101], [3.644, 10.159, 17.881], [9.842, 9.716, 16.44], [0.144, 6.829, 11.668], [3.288, 10.256, 15.322], [2.604, 1.633, 16.175], [4.338, 2.871, 15.895], [9.804, 1.596, 13.021], [3.573, 5.638, 12.937], [1.264, 9.272, 11.643], [0.663, 1.366, 14.5], [7.508, 8.08, 18.33], [5.948, 1.432, 18.816]]}, "run_times": ["melt and quench of 2 cells with the learned potential PET-MAD, 64 runs (165 atoms): 2,403 to 6,592 s each on 4 vCPUs (AMD EPYC, Intel Xeon).", "r²SCAN relaxation, 128 runs (165 atoms): 144 to 1,420 s each on 16 vCPUs (AMD EPYC, Intel Xeon).", "HSE06 single point, 4 runs (165 atoms): 436 to 690 s each on 16 vCPUs (AMD EPYC, Intel Xeon)."]}